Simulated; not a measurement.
{"fragment": "SiH2Br2", "formula": "SiH2Br2", "face": "tetragonal MoSi₂(112)", "about": "Part of a network of reactions for the thermal atomic layer deposition of MoSi2 on itself. The slab was cut from the crystal at rev-vdW-DF2's lattice (a = 3.215, c = 7.867 Å), and is 8.3 Å thick, with its lowest 57% of atoms held and Si outermost. In rev-vdW-DF2 it had the lowest surface energy of 19 endings of 9 low-index faces that aren't polar, each in its smallest cell, at chemical potentials midway between those of the film's equilibria with its two neighbouring solids. In rev-vdW-DF2's tests of this slab with Cl, CO and an adatom, a finer k-mesh than the energies' moved an energy of adsorption by up to 0.02 eV (1.8%), a wider cell (where the site was the same) by 0.03 eV (2.3%), and more held layers by 0.09 eV (7.4%), where the percentages are of those energies' mean size. Its outer atoms shift off their symmetric places, in patterns that lie within 0.02 eV a cell of one another. The film is taken to be this form of the crystal, though it may grow in another, or be amorphous.", "method": "Plane-wave PAW DFT. rev-vdW-DF2 made the structures and vibrations, from starts that learned potentials proposed, and r²SCAN+rVV10, optB88-vdW and RPBE are single points on those structures. optB88-vdW is close kin to rev-vdW-DF2, so their agreement shows little, and RPBE has no dispersion, so it binds large fragments too weakly. A star marks what is adsorbed. Each fragment is alone in its cell on a clean face, where a film that grows is crowded and rough. Energies are electronic, with no zero-point energy unless they say so. The slab is Mo24Si60, with its lowest 48 atoms held, in a cell of 1.24 nm² by 25 Å, with a dipole correction. Its k-mesh is 2×2 shifted for structures and 3×3 for energies, which are extrapolated from a Gaussian smearing of 0.2 eV. Each energy had a search for lower electronic states. rev-vdW-DF2's also tested for a magnet, and the other methods have spin only where it found one. Free molecules and solids were relaxed in rev-vdW-DF2 too, in cells and meshes of their own, and each method has one cutoff for them and the slab. Atoms count as bonded within 1.22 times the sum of their covalent radii plus 0.1 Å, and hollows of different stacking aren't told apart. Wavenumbers are with the slab held still, so by the reduced mass the stretch of a bond to one of its atoms is too low, by up to about half where that atom is much the lighter.", "search": "The learned potential PET-MAD relaxed 112 starts, which were made by bringing the free molecule down onto the face, so a form that lies behind a barrier isn't among them. It then tried 64 changes to the lowest. Another learned potential relaxed 144 more starts. DFT relaxed 5 of the proposed structures.", "known_errors": ["Against 9 binding energies of H, O and small molecules on Ru, Rh and Ir, derived from measurements, the mean absolute error was 0.33 eV (29% of the mean size) in rev-vdW-DF2, 0.49 (43%) in r²SCAN+rVV10, 0.33 (29%) in optB88-vdW and 0.29 (25%) in RPBE. In rev-vdW-DF2, all of them were too strong. RPBE's error is mostly that of NH₃ and two alkanes, which it binds too weakly or not at all. In rev-vdW-DF2, 7 differences between them of over 0.2 eV (0.61 on average) were 25% off, and 100% had the right sign. So rev-vdW-DF2 missed our pass mark (0.2 eV and 25%, with differences under 50% off and 85% right in sign). Trends between faces are barely tested. No measured case had a halogen, a precursor or a large ligand, or was on Mo or a compound.", "A random 75 early fragments were searched again, about three times as hard and from another seed. In rev-vdW-DF2 that found a state over 0.1 eV lower (3% of a mean formation energy) in 6 of them, by at most 0.8 eV. The larger ones among them had had about 50 to 65 starts on PET-MAD, where later ones have 112."], "adsorption_energy_eV": {"reaction": "SiH2Br2(g) → SiH2Br2*", "rev-vdW-DF2": -0.47, "r²SCAN+rVV10": -0.49, "optB88-vdW": -0.55, "RPBE": 0.18, "range": "0.73 eV, 173% of their mean size (0.08 eV without RPBE)", "signs": "differ, but only by RPBE's"}, "formation_energy_eV": {"reaction": "2 HBr(g) + SiH4(g) → SiH2Br2* + 2 H2(g)", "rev-vdW-DF2": -1.99, "r²SCAN+rVV10": -2.08, "optB88-vdW": -2.12, "RPBE": -1.2, "range": "0.92 eV, 50% of their mean size (0.13 eV without RPBE)", "signs": "agree"}, "desorption": {"about": "Whole, by detailed balance with an ideal gas, assuming that every collision sticks with no barrier, on 15 sites a nm². It may react sooner. The adsorbate's atoms vibrate harmonically on a rigid slab, with imaginary modes and those under 50 cm⁻¹ raised to that, which understates the entropy of what is loosely bound.", "°C": [200, 300, 400], "rev-vdW-DF2_zero_point_change_on_adsorbing_eV": 0.01, "free_energy_of_adsorption_at_10_Pa_eV": {"rev-vdW-DF2": [0.76, 1.01, 1.25], "r²SCAN+rVV10": [0.75, 1.0, 1.24], "optB88-vdW": [0.69, 0.93, 1.17]}, "log10_rate_constant_per_s": {"rev-vdW-DF2": [11.9, 12.6, 13.0], "r²SCAN+rVV10": [11.8, 12.5, 13.0], "optB88-vdW": [11.1, 11.9, 12.5], "range": [0.8, 0.7, 0.5]}, "unbound_at_this_structure_or_too_weakly_bound_for_a_rate_in": ["RPBE"]}, "in_rev-vdW-DF2": {"bonded": "no bond to the slab", "bonds_to_the_slab_Å": "none, and the nearest contact is 2.90 Å", "own_bonds_Å": {"Br1–Si2": 2.23, "Si2–H3": 1.49, "Si2–H4": 1.48, "Si2–Br5": 2.24}, "bader_charge_e": -0.0, "bader_charges_e": {"Br1": -0.66, "Si2": 2.56, "H3": -0.63, "H4": -0.62, "Br5": -0.65}, "work_function_eV": {"clean": 4.58, "with_it": 4.36}, "largest_move_of_a_slab_atom_Å": 0.08, "wavenumbers_cm-1": "9 15 19 34 36 87 113 368 427 509 649 781 875 2165 2204", "structure_Å": "Br1 0.00 0.00 3.35; Si2 -2.14 -0.56 3.13; H3 -2.64 -0.10 1.81; H4 -2.89 0.00 4.28; Br5 -2.38 -2.79 3.22"}, "run_times": ["a search for a fragment's poses with the learned potential PET-MAD (89 atoms): 471 s on 16 vCPUs (AMD EPYC).", "relaxations with a learned potential, and not DFT (89 atoms): 11 s on one shared H100.", "rev-vdW-DF2 relaxation of a slab, 6 runs (84 to 89 atoms): 23 to 173 s each on 16 vCPUs (AMD EPYC).", "rev-vdW-DF2 single point on a slab, with a search for lower electronic states, 3 runs (84 to 89 atoms): 16 to 292 s each on 16 vCPUs (AMD EPYC).", "r²SCAN+rVV10 single point on a slab, with a search for lower electronic states, 2 runs (84 to 89 atoms): 92 to 132 s each on 16 vCPUs (AMD EPYC).", "optB88-vdW single point on a slab, with a search for lower electronic states, 2 runs (84 to 89 atoms): 29 to 55 s each on 16 vCPUs (AMD EPYC).", "RPBE single point on a slab, with a search for lower electronic states, 2 runs (84 to 89 atoms): 39 to 41 s each on 16 vCPUs (AMD EPYC).", "rev-vdW-DF2 force constants of an adsorbate by finite differences in the DFT code (89 atoms): 389 s on 16 vCPUs (AMD EPYC)."]}